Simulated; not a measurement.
{"formula": "Y2CoAl3", "space_group": "R-3m", "property": "plasma frequency and Fermi velocity", "method": {"name": "r²SCAN", "program": "The DFT code and BoltzTraP2 26.3.1", "known_error": "In our tests on 28 metals, its plasma frequencies missed the measured ones by 13% in the median and were mostly too high, most of all in the magnets Fe and FeSn, at 1.7 and 2.6 times the measured."}, "notes": ["BoltzTraP2 interpolated the bands from 693 irreducible k-points. The sums over the Fermi surface are at 300 K, without spin–orbit coupling, averaged over magnetic domains. The plasma frequency is Drude's, unscreened. All electrons are taken to have one mean free path λ, which isn't calculated. Correlations that make electrons heavier are left out.", "These are the figures of the magnetic order that is given, and can change much with that order.", "The remaining notes are on the crystal's structure and ground state.", "r²SCAN puts the magnetic metals Cr, Fe and Co too low in energy beside many of their compounds, so one that has been made can seem unstable, most of all where that element is among its competing phases.", "r²SCAN can give a metal moments that are too large, or that the real one lacks, and can choose the wrong order."], "caution": "The crystal's structure or ground state is in some doubt; see the notes after the results.", "values": {"plasma_frequency_eV": 3.11, "rms_fermi_velocity_1e5_m_per_s": 3.67, "resistivity_times_mean_free_path_1e-16_ohm_m2": 19.8, "lowest_plasma_frequency_eV": 2.59, "highest_plasma_frequency_eV": 3.34, "resistivity_times_mean_free_path_along_best_axis_1e-16_ohm_m2": 17.6, "resistivity_times_mean_free_path_along_worst_axis_1e-16_ohm_m2": 26.7}, "structure": {"cell": {"a": 5.476, "c": 13.165}, "sites": [["Y", "6c", 0, 0, 0.3747], ["Co", "3a", 0, 0, 0], ["Al", "9d", 0.5, 0, 0.5]], "relaxed_in": "r²SCAN", "starting_structure": "a calculated one from the Alexandria database"}, "ground_state": {"method": "r²SCAN", "program": "dft", "energy_above_hull_meV_per_atom": 32, "magnetic_order": "antiferromagnetic"}, "notes_on_the_results": {"notes": ["The plasma frequency is 3.34 eV in the ab plane and 2.59 along c, with a root mean square of 3.11. On their own k-mesh, these sums have 0.52 states per eV and atom at the Fermi level.", "The resistivity times λ is 17.6 × 10⁻¹⁶ Ω m² in the ab plane and 26.7 along c, with a harmonic mean of 19.8.", "The remaining notes are on the crystal's structure and ground state.", "Another structure of this formula, one built by analogy with a form of Er₂CoAl₃, in space group P6_3/mmc, lies 19 meV per atom below the crystal."]}, "run_times": {"this_property": ["r²SCAN single point with band energies, 5 runs (12 atoms, 512 k-points, spin-polarised): from 22 s (bands at 320 k-points) to 68 s (bands at 693 k-points) on 16 vCPUs, summing to 3.8 min.", "BoltzTraP2, band interpolation and Boltzmann transport, 3 runs (12 atoms, 14 bands): from 3 s (104 irreducible k-points) to 5 s (693 irreducible k-points) on 4 vCPUs (Intel Xeon), summing to 12 s.", "Together these used 62 vCPU-minutes."]}}